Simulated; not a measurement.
{"formula": "Th2Cu", "space_group": "I4/mcm", "property": "relaxed structure and formation energy", "method": {"name": "r²SCAN", "program": "our DFT code", "known_error": "On alloys and other crystals with few anions or none in our tests, it missed measured formation enthalpies by 0.05 eV per atom and volumes by 1.5% on average. Its competing phases and elements may have used one too. Put on one zero, their energies agreed within 0.13 meV per atom in nine of ten, but about one magnetic run in fifty ended in another state."}, "notes": ["A learned potential took the relaxation's first steps, and DFT finished it. No distortion of lower symmetry was looked for, except any that an order of spins or orbitals brings, so the crystal may be unstable against one.", "The values with spin–orbit coupling rest on a further run, with no atom moved. All the others leave it out. In our tests on ThN and ThTe, the coupling raised the formation energy by 0.01 eV per atom in our DFT code, but by 0.06 and 0.03 in VASP.", "The hull is built from a list of measured and predicted phases of these elements, in the same method. Most of those were relaxed by a learned potential and then loosely by DFT, which in a few left the potential's cell as it was.", "In our tests the cohesive energies of 22 transition metals missed by 0.4 eV per atom on average, and a compound carries its elements' errors in proportion.", "In our tests the cohesive energies of Th to Cm missed by up to 1 eV per atom.", "The states at the Fermi level are averaged over about 0.1 eV.", "The formation energy is relative to fcc Th and fcc Cu.", "Thorium has no stable isotope, so this crystal is radioactive."], "values": {"formation_energy_eV_per_atom": -0.081, "energy_above_hull_meV_per_atom": 11, "cohesive_energy_eV_per_atom": 5.34, "band_gap_eV": 0.0, "states_at_fermi_level_per_eV_per_atom": 1.1, "unenhanced_sommerfeld_coefficient_mJ_per_K2_per_mol_of_atoms": 2.6, "density_g_per_cm3": 11.47, "volume_Å3_per_atom": 25.46, "magnetic_order": "none", "formation_energy_with_spin_orbit_eV_per_atom": -0.092, "band_gap_with_spin_orbit_eV": 0.0, "states_at_fermi_level_with_spin_orbit_per_eV_per_atom": 1.1, "dimensions_of_bonding": 3, "is_polar": false, "nearest_neighbours_Å": {"Cu–Cu": 2.85, "Th–Cu": 3.1}, "neighbours": {"Th": "4 Cu at 3.10 Å and 11 Th at 3.33 to 3.88 Å", "Cu": "2 Cu at 2.85 Å and 8 Th at 3.10 Å"}, "lowest_mixture_of_other_formulas": [{"formula": "ThCu2", "space_group": "P6/mmm", "share_of_atoms": 0.5, "formation_energy_eV_per_atom": -0.185, "structure_is_from": "the Materials Project"}, {"formula": "Th", "share_of_atoms": 0.5}], "energy_above_that_mixture_meV_per_atom": 11}, "measured": ["Measured at an unlisted temperature: a = 7.324 Å and c = 5.816 Å (Havinga et al., Journal of the Less-Common Metals 27, 169, 1972; COD 1524525). The relaxed volume is 2.1% smaller. In the measured cell, the relaxed fractional coordinates put every atom within 0.01 Å of its measured place.", "Measured: band gap 0 eV (a metal, no gap).", "Measured: volume 26.00 Å³/atom (diffraction)."], "structure": {"cell": {"a": 7.317, "c": 5.707}, "sites": [["Th", "8h", 0.1609, 0.6609, 0], ["Cu", "4a", 0, 0, 0.25]], "relaxed_in": "r²SCAN", "before_relaxation": {"source": "a measured one from the Crystallography Open Database", "space_group": "I4/mcm", "cell": {"a": 7.324, "c": 5.816}, "sites": [["Th", "8h", 0.1609, 0.6609, 0], ["Cu", "4a", 0, 0, 0.25]]}}, "notes_on_the_results": {"notes": ["Learned potentials relaxed some other structures of this formula and put them higher, and DFT didn't calculate them, so one may still be lower. The nearest are in space groups C2/m, I4/mmm and P6/mmm, and are estimated to lie about 20, 75 and 635 meV per atom higher.", "The relaxed crystal is itself among the listed phases, one from the Materials Project, and the Materials Project or the COD lists a sample in its space group.", "No lower state came from starting with parallel or opposed spins."]}, "run_times": {"relaxation_and_ground_state": ["Our DFT code, r²SCAN single point, 11 runs: from 9 s (6 atoms, 6×6×6 k-mesh, light settings) to 39 s (12 atoms, 108 k-points, spin-polarised, light settings) on 4 vCPUs, summing to 3.7 min.", "Our DFT code, r²SCAN relaxation (6 atoms, 256 k-points, 5 steps): 19 s on 4 vCPUs (AMD EPYC).", "Our DFT code, r²SCAN relaxation (6 atoms, 9×9×9 k-mesh, 4 steps): 10 s on 16 vCPUs (AMD EPYC).", "Our DFT code, r²SCAN single point with band energies (6 atoms, 7×7×7 k-mesh, bands at 149 k-points): 23 s on 4 vCPUs (AMD EPYC).", "Our DFT code, r²SCAN single point with density of states (6 atoms, 5×5×5 k-mesh, 10×10×10 k-mesh for the density of states): 22 s on 4 vCPUs (AMD EPYC).", "Our DFT code, r²SCAN+SOC single point with density of states (6 atoms, 5×5×5 k-mesh, 10×10×10 k-mesh for the density of states): 16 s on 16 vCPUs (AMD EPYC).", "Together these used 26 vCPU-minutes."]}}